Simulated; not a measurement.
{"formula": "MgGa2S4", "space_group": "I-42m", "property": "relaxed structure and formation energy", "method": {"name": "r²SCAN", "program": "dft", "known_error": "On compounds other than oxides and halides in our tests, it missed measured formation enthalpies by 0.06 eV per atom and volumes by 1.6% on average. Its competing phases and elements may have used any of our builds. Put on one zero, their energies agreed within 0.13 meV per atom in nine of ten, but about one magnetic run in fifty ended in another state."}, "notes": ["A learned potential took the relaxation's first steps, and DFT finished it. No distortion of lower symmetry was looked for, except any that an order of spins or orbitals brings, so the crystal may be unstable against one.", "The hull is built from a list of measured and predicted phases of these elements, in the same method. Most of those were relaxed by a learned potential and then loosely by DFT, which in a few left the potential's cell as it was.", "The formation energy is relative to hcp Mg, α-Ga and orthorhombic S₈.", "The gap in r²SCAN is typically 20 to 30% too narrow, by our tests."], "caution": "Some of these results are doubtful; see the notes after them.", "values": {"formation_energy_eV_per_atom": -1.06, "energy_above_hull_meV_per_atom": 23, "cohesive_energy_eV_per_atom": 3.8, "band_gap_eV": 2.58, "gap_is_direct": false, "least_direct_gap_eV": 2.62, "density_g_per_cm3": 3.15, "volume_Å3_per_atom": 21.97, "magnetic_order": "none", "dimensions_of_bonding": 3, "is_polar": false, "nearest_neighbours_Å": {"Ga–S": 2.29, "Mg–S": 2.44}, "neighbours": {"Mg": "4 S at 2.44 Å [MgS₄ tetrahedron, angles 105 to 112°]", "Ga": "4 S at 2.29 Å [GaS₄ tetrahedron]", "S": "2 Ga at 2.29 Å and 1 Mg at 2.44 Å"}, "shortest_distances_of_other_pairs_Å": {"Ga–Ga": 3.67, "Mg–Ga": 3.86}, "lowest_mixture_of_other_formulas": [{"formula": "Mg2Ga2S5", "space_group": "P-3m1", "share_of_atoms": 0.643, "formation_energy_eV_per_atom": -1.207, "structure_is_from": "the Materials Project"}, {"formula": "Ga2S3", "space_group": "Cc", "share_of_atoms": 0.357, "formation_energy_eV_per_atom": -0.813, "structure_is_from": "the Materials Project"}], "energy_above_that_mixture_meV_per_atom": 6}, "measured": ["Measured on MgGa2S4 (C2/c): volume 20.81 Å³/atom (diffraction)."], "structure": {"cell": {"a": 5.195, "c": 11.398}, "sites": [["Mg", "2a", 0, 0, 0], ["Ga", "4d", 0, 0.5, 0.25], ["S", "8i", 0.2357, 0.2357, 0.3702]], "relaxed_in": "r²SCAN", "before_relaxation": {"source": "a calculated one from the Alexandria database", "space_group": "I-42m", "cell": {"a": 5.241, "c": 11.478}, "sites": [["Mg", "2a", 0, 0, 0], ["Ga", "4d", 0, 0.5, 0.25], ["S", "8i", 0.2352, 0.2352, 0.3708]]}}, "notes_on_the_results": {"notes": ["Through its 4 S, Mg shares corners with 8 Ga. Through its 4 S, Ga shares corners with 4 Mg and 4 Ga (Ga–S–Ga 106°).", "The crystal lies 23 meV per atom above another structure of this formula, one from the Materials Project in space group C2/c. That structure has a formation energy of −1.083 eV per atom and 21.1 Å³ per atom, and is listed with 42 atoms in its primitive cell. On its own mesh of k-points, that structure's gap is 2.6 eV in r²SCAN. The Materials Project or the COD lists a sample in that space group.", "No moments survive from a start with parallel spins.", "The band gap is indirect, from a point near k = (0.29, 0.29, 0) to Γ. The least direct gap lies at Γ. Here k is in the reciprocal axes of the conventional cell."]}, "run_times": {"relaxation_and_ground_state": ["The learned potential PET-MAD, first guess at the structure, which DFT may not use (7 atoms): 12 s on 4 vCPUs (Intel Xeon).", "r²SCAN single point, 2 runs (7 atoms): 7 s (75 k-points, spin-polarised) and 7 s (245 k-points) on 4 vCPUs (AMD EPYC).", "r²SCAN relaxation (7 atoms, 75 k-points, 5 steps): 8 s on 4 vCPUs (AMD EPYC).", "r²SCAN single point with band energies, 2 runs (7 atoms, 75 k-points): 9 s (bands at 12 k-points) and 11 s (bands at 62 k-points) on 4 vCPUs (AMD EPYC).", "Together these used 3.6 vCPU-minutes."]}}